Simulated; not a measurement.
{"formula": "AlPS4", "space_group": "P-42c", "property": "point defect", "of": {"defect": "S vacancy"}, "method": {"name": "DD-RSH-CAM supercell at one k-point, with the atoms held where r²SCAN+rVV10 left them after a search in PBEsol, and corrected for its size", "program": "VASP 6.6.1, with our DFT code for the band gap and the permittivities, and pydefect 0.10.1 for the correction", "known_error": "Seven anion vacancies' levels were 0.2 eV from measured ones on average."}, "notes": ["Charges from +2 to −2 were calculated, in a supercell of 48 atoms whose images lie 11.4 Å apart. There, at one mean-value k-point, away from Γ, VASP relaxed 17 defect structures with PBEsol, and then, with r²SCAN+rVV10, the best at each charge that the defect held. A relaxation stops, often at its first step in the second functional, once it is predicted to gain under 4 meV more in the first or 8 meV in the second, and that gain is counted. One that runs out of steps may have up to 50 meV left. The size correction (after Kumagai and Oba) uses a static permittivity of 4.8 to 5.8 by axis.", "Only the nearest neighbours are listed, so longer bonds may be left out.", "The remaining notes are on the crystal's structure and ground state.", "The gap in r²SCAN+rVV10 is typically 20 to 30% too narrow, by our tests."], "caution": "Some of these results are doubtful; see the notes after them.", "structure": {"cell": {"a": 5.678, "c": 8.967}, "sites": [["Al", "2a", 0, 0, 0.25], ["P", "2b", 0.5, 0, 0.25], ["S", "8n", 0.2042, 0.2764, 0.6235]], "relaxed_in": "r²SCAN+rVV10", "starting_structure": "a calculated one from the Materials Project"}, "values": {"host_band_gap_eV": 4.75, "stable_charges": [1, 0, -2], "transition_levels": [{"charges": "+1/0", "above_valence_band_eV": 1.19, "below_conduction_band_eV": 3.56}, {"charges": "0/-2", "above_valence_band_eV": 3.38, "below_conduction_band_eV": 1.36}]}, "ground_state": {"method": "r²SCAN+rVV10", "program": "our DFT code", "energy_above_hull_meV_per_atom": 0, "magnetic_order": "none"}, "notes_on_the_results": {"notes": ["VASP then ran DD-RSH-CAM on five of the defect's structures and on the perfect cell, with the atoms held. Those are the states that were stable in r²SCAN or might become so, and the hybrid hasn't tested any other charge. The valence-band top is the perfect cell's highest level, moved by r²SCAN's step from its k-point to the true top, and the gap of 4.7 eV is DD-RSH-CAM's by our DFT code. DD-RSH-CAM's share of exact exchange falls from 100% at short range to 24% at long range, which is the inverse of the crystal's electronic permittivity, and is half way between at 0.4 Å.", "As the Fermi level rises through the gap, the defect's charge goes from +1 to 0, then −2. (+1/0) lies 1.19 eV above the valence-band top and 3.56 eV below the conduction-band bottom. (0/−2) lies 3.38 eV above the valence-band top and 1.36 eV below the conduction-band bottom. It takes more than one electron at once (negative U), and there the charge −1 lies 0.26 eV higher.", "Counting from the valence-band top, the study from r²SCAN+rVV10's energies, in HSE06's gap of 3.7 eV, has (+1/0) at 0.66 eV; (0/−2) at 2.75 eV. That puts (+1/0) 3.06 eV and (0/−2) 0.97 eV below HSE06's conduction-band bottom.", "At a charge of +1, with one unpaired electron and 94% of the atoms' spin on one P and three S, one Al atom nearby moves 1.4 Å away from the site, and then has 4 S at 2.23 to 2.41 Å. At a charge of 0, one Al atom nearby moves 1.3 Å away from the site, and then has 4 S at 2.18 to 2.45 Å. At a charge of −2, one S atom nearby moves 2.0 Å, to lie between two empty sites, and then has 2 Al at 2.19 Å.", "Where this defect's charge is +2, +1, −1 or −2, an atom has left its site, or a carrier lies some way off, so the defect has no clear centre. The size correction's point charge is then put at whichever of several places, among the defect's parts, makes the correction largest. One point charge describes so extended a defect only roughly, so those energies and their levels are less sure.", "At a charge of 0 and −2 at least one starting structure didn't settle, or rearranged the whole cell, and is left out.", "At one or more charges, the potentials at the distant atoms, on which the correction for the supercell's size is aligned, disagree among themselves. So that correction is unusually uncertain there, and the values that it's likeliest to spoil aren't given."]}, "run_times": {"this_property": ["Our DFT code, r²SCAN DFPT permittivity and Born charges with their ground state (12 atoms, 36 k-points, further k-points of its own for the field's response): 9 s on 16 vCPUs (Intel Xeon).", "Our DFT code, RPA@r²SCAN dielectric matrix at one q-point with its ground state (12 atoms, 2 k-points, 1,206 empty bands, 150 eV screening cutoff): 31 s on 16 vCPUs (AMD EPYC).", "Our DFT code, DD-RSH-CAM single point (12 atoms, 32 k-points): 26 s on 16 vCPUs (AMD EPYC).", "Our DFT code, DD-RSH-CAM's screened stand-in single point with band energies (12 atoms, 32 k-points, bands at 2 k-points): 49 s on 16 vCPUs (AMD EPYC).", "Our DFT code, r²SCAN single point, 2 runs (12 atoms): 7 s (36 k-points) and 13 s (150 k-points) on 4 vCPUs (AMD EPYC).", "Our DFT code, r²SCAN single point with band energies, 4 runs (12 atoms): from 8 s (64 k-points, bands at 4 k-points) to 15 s (36 k-points, bands at 44 k-points) on 4 vCPUs (AMD EPYC), summing to 43 s.", "Our DFT code, HSE06 single point with band energies (12 atoms, 32 k-points, bands at 2 k-points): 41 s on 16 vCPUs (AMD EPYC).", "Our DFT code, r²SCAN DFPT Γ-point phonons, permittivity and Born charges with their ground state (12 atoms, 36 k-points, further k-points of its own for the field's response): 16 s on 16 vCPUs (AMD EPYC).", "pydefect, finite-size charge corrections, 20 runs: 2 to 3 s each on 4 vCPUs (Intel Xeon), summing to 42 s.", "Its runs, timed or not, include those on the perfect crystal, and the semilocal search for the defect's structures."]}}